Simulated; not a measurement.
{"formula": "SrCl2·2H2O", "space_group": "C2/c", "property": "surface energy and band edges", "of": {"face": "(1 0 0)", "termination": "H, with Cl at 0.48 Å beneath it as cut"}, "method": {"name": "r²SCAN+rVV10 on a slab, with HSE06 for the band edges that are marked so", "program": "dft", "known_error": "In our tests on ten faces, ionisation energies were on average 0.4 eV off in HSE06 and 0.8 in r²SCAN, and up to 1.1 and 1.7 too low (MgO), and seven faces' affinities 0.3 and 0.4 eV off on average, and up to 0.9 and 1.2; the surface energy is untested."}, "notes": ["The band edges are the crystal's own, and leave out the face's states in the gap.", "Layers, chains or molecules can stay where the learned potential left them, with forces under the limit, so the outer atoms' moves are unsure.", "The cut breaks only hydrogen bonds, 9.5 H···Cl (2.29 Å) per nm², for the two new faces together.", "The slab is bare and stoichiometric. A learned potential (PET-OMat) chose its cut and starting positions, from which r²SCAN+rVV10 relaxed it, with its middle held. A reconstruction may have been missed.", "The remaining notes are on the crystal's structure and ground state.", "The gap in r²SCAN+rVV10 is typically 20 to 30% too narrow, by our tests."], "caution": "Some of these results are doubtful; see the notes after them.", "values": {"surface_energy_J_per_m2": 0.31, "cleavage_energy_meV_per_A2": 39.0, "ionisation_energy_eV": 6.88, "electron_affinity_eV": 0.99, "ionisation_energy_hse06_eV": 7.43, "electron_affinity_hse06_eV": 0.74, "gap_at_face_eV": 5.43, "filled_surface_states_above_valence_top_eV": 0.12, "empty_surface_states_below_conduction_bottom_eV": 0.35, "tensile_surface_stress_averaged_over_directions_N_per_m": 0.4, "outer_atoms_move_out_from_slab_middle_A": {"H": 0.04}}, "structure": {"cell": {"a": 11.596, "b": 6.359, "c": 6.633, "beta": 106.23}, "sites": [["Sr", "4e", 0, 0.2391, 0.25], ["O", "8f", 0.1094, 0.0837, 0.9734], ["H", "8f", 0.1222, 0.1966, 0.8799], ["H", "8f", 0.1904, 0.0466, 0.057], ["Cl", "8f", 0.1477, 0.4068, 0.6564]], "relaxed_in": "r²SCAN+rVV10", "starting_structure": "a measured one, of the deuterated compound, from the Crystallography Open Database", "slab": {"atoms": 54, "thickness_A": 16.7, "surface_cell": {"a": 6.36, "b": 6.63, "gamma": 90.0}}}, "ground_state": {"method": "r²SCAN+rVV10", "program": "dft", "energy_above_hull_meV_per_atom": 0, "magnetic_order": "none"}, "notes_on_the_results": {"notes": ["The lowest of the face's empty states lies only 1.34 eV under the vacuum level, and so may reach well outside the face."]}, "run_times": {"this_property": ["The learned potential PET-OMat, first guess at the structure, which DFT may not use (18 atoms): 9 s on 4 vCPUs (AMD EPYC).", "The learned potential PET-OMat, screening and relaxations of candidate slabs, 4 runs: from 3.6 min (at most 128 atoms, 1 face) to 10 min (at most 128 atoms, 14 faces) on 16 vCPUs, summing to 24 min.", "r²SCAN+rVV10 relaxation in a fixed cell, 5 runs (9 k-points, cell with vacuum): from 21 s (36 atoms, 6 steps) to 1.9 min (54 atoms, 16 steps) on 16 vCPUs (Intel Xeon), summing to 4.0 min.", "r²SCAN+rVV10 single point, 5 runs (16 k-points, cell with vacuum): from 19 s (36 atoms) to 35 s (54 atoms) on 16 vCPUs (Intel Xeon), summing to 2.4 min.", "r²SCAN+rVV10 single point, 5 runs: from 12 s (18 atoms, 4×4×4 k-mesh) to 28 s (36 atoms, 4 k-points, cell with vacuum) on 4 vCPUs (Intel Xeon), summing to 92 s.", "r²SCAN+rVV10 single point with band energies, 2 runs (54 atoms, 16 k-points, cell with vacuum): 34 s (bands at 16 k-points) and 46 s (bands at 20 k-points) on 16 vCPUs (Intel Xeon).", "r²SCAN+rVV10 single point with band energies, 2 runs (18 atoms, bands at 1 k-point): 9 s (3×3×3 k-mesh) and 10 s (36 k-points) on 4 vCPUs (Intel Xeon).", "HSE06 single point (18 atoms, 3×3×3 k-mesh): 9 s on 16 vCPUs (AMD EPYC).", "HSE06 single point, 2 runs (36 atoms, 4 k-points, cell with vacuum): 26 to 38 s each on 16 vCPUs (Intel Xeon).", "Together these used 8.9 vCPU-hours.", "These runs were for 3 cuts of its faces together."]}}